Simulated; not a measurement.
{"formula": "FeRhAs4", "space_group": "P2/m", "property": "altermagnetism and spin splitting", "method": {"name": "r²SCAN", "program": "dft", "known_error": "Its classing of a given order agreed with a second analysis for all 137 antiferromagnets in our tests, so it is as sure as the calculated order and structure."}, "notes": ["In the calculated order, spins are opposed in half of the Fe–Fe pairs at 3.07 Å. The real crystal's pattern can be another.", "The remaining notes are on the crystal's structure and ground state.", "r²SCAN puts the magnetic metals Cr, Fe and Co too low in energy beside many of their compounds, so one that has been made can seem unstable, most of all where that element is among its competing phases.", "r²SCAN can give a metal moments that are too large, or that the real one lacks, and can choose the wrong order."], "caution": "The crystal's structure or ground state is in some doubt; see the notes after the results.", "values": {"is_altermagnet": false, "largest_spin_moment_within_a_sphere_μB": 1.04}, "structure": {"cell": {"a": 5.274, "b": 3.066, "c": 6.057, "beta": 89.9}, "sites": [["Fe", "1a", 0, 0, 0], ["Rh", "1h", 0.5, 0.5, 0.5], ["As", "2m", 0.1677, 0, 0.6419], ["As", "2n", 0.3133, 0.5, 0.1257]], "relaxed_in": "r²SCAN", "starting_structure": "a calculated one, made by putting other elements into a structure from the Materials Project or the Crystallography Open Database and relaxing it with the learned potential PET-OMat"}, "ground_state": {"method": "r²SCAN", "program": "dft", "energy_above_hull_meV_per_atom": 31, "magnetic_order": "antiferromagnetic"}, "notes_on_the_results": {"notes": ["It isn't an altermagnet, since a translation takes one spin's atoms to the other's, which makes the two spins' bands the same at every k-point. None of the orders that were searched is one.", "The remaining notes are on the crystal's structure and ground state.", "In its magnetic order, a distortion shifts atoms by up to 0.04 Å, which is averaged out in the structure that is given."]}}